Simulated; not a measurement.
{"formula": "Sr5Sn2Te2", "space_group": "Cmce", "property": "electric field gradients and quadrupole couplings", "method": {"name": "r²SCAN+rVV10", "program": "dft", "known_error": "In our tests on 74 crystals, 83 quadrupole couplings of various elements lay typically 10% from the measured ones, and within 25% four times in five, though small ones can be far off."}, "notes": ["The gradients are for atoms at rest. Vzz is the tensor's principal value of largest size. A coupling is the size of eQVzz/h, for the isotope's tabulated quadrupole moment Q (Stone, IAEA, INDC(NDS)-0833, 2021). A site's number counts its element's sites in the structure's order.", "Spin–orbit coupling is left out, which can move the gradients at and beside Sn and Te. In our tests it moved some heavy elements' by next to nothing, and Bi's in Bi₂Se₃ by over half.", "The remaining notes are on the crystal's structure and ground state.", "Without spin–orbit coupling, a narrow gap in r²SCAN+rVV10 of a compound of Sb, Te, Hg or Tl can be too wide as well as too narrow."], "structure": {"cell": {"a": 16.917, "b": 8.662, "c": 8.679}, "sites": [["Sr", "4a", 0, 0, 0], ["Sr", "16g", 0.1355, 0.1706, 0.3324], ["Sn", "8f", 0, 0.1219, 0.6219], ["Te", "8d", 0.2048, 0, 0]], "relaxed_in": "r²SCAN+rVV10", "starting_structure": "a guess, made by putting other elements into another crystal's structure, and relaxing or resizing it with learned potentials"}, "values": {"sites": {"Sr1": {"Vzz_1e21_V_per_m2": 6.51, "asymmetry": 0.04, "Vzz_axis": "along a (towards a neighbouring Te)", "isotope": "87Sr", "quadrupole_coupling_size_MHz": 48.0, "highest_NQR_line_MHz": 8.0}, "Sr2": {"Vzz_1e21_V_per_m2": 1.38, "asymmetry": 0.17, "Vzz_axis": "at 64° to its shortest bond (to Te)", "isotope": "87Sr", "quadrupole_coupling_size_MHz": 10.1, "highest_NQR_line_MHz": 1.69}, "Sn": {"Vzz_1e21_V_per_m2": 22.8, "asymmetry": 0.13}, "Te": {"Vzz_1e21_V_per_m2": -2.41, "asymmetry": 0.24}}}, "ground_state": {"method": "r²SCAN+rVV10", "program": "dft", "energy_above_hull_meV_per_atom": 0, "magnetic_order": "none"}, "run_times": {"this_property": ["r²SCAN+rVV10 single point with electric field gradients (18 atoms, 72 k-points): 17 s on 16 vCPUs (AMD EPYC)."]}}